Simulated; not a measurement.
{"formula": "ScOsO4", "space_group": "P2_1/c", "property": "a calculation that gave no result", "of": {"calculation": "magnetocrystalline anisotropy", "settings": {"functional": "r2SCAN", "self-consistent": false}}, "method": {"name": "magnetocrystalline anisotropy, for the crystal as relaxed in r²SCAN", "program": "dft"}, "notes": ["The remaining notes are on the crystal's structure and ground state.", "With spin–orbit coupling a gap in r²SCAN is usually too narrow, so it needn't be nearer the real one than the gap without.", "The magnetic orders were compared without spin–orbit coupling, which is strong on Os, and can change which is lowest.", "r²SCAN can choose the wrong magnetic order, or give one to a crystal that really has none."], "caution": "The crystal's structure or ground state is in some doubt; see the notes after the results.", "structure": {"cell": {"a": 5.67, "b": 4.68, "c": 5.578, "beta": 112.22}, "sites": [["Sc", "2a", 0, 0, 0], ["Os", "2d", 0.5, 0, 0.5], ["O", "4e", 0.1689, 0.179, 0.3668], ["O", "4e", 0.3644, 0.7102, 0.6704]], "relaxed_in": "r²SCAN", "starting_structure": "a calculated one from the Alexandria database"}, "ground_state": {"method": "r²SCAN", "program": "dft", "energy_above_hull_meV_per_atom": 0, "magnetic_order": "antiferromagnetic"}, "notes_on_the_results": {"notes": ["The anisotropy is not settled, since second variation couldn't be solved, and self-consistent runs alone aren't made for an order of so low a symmetry. The finest k-mesh has 64 points, with a smearing of 0.05 eV.", "The remaining notes are on the crystal's structure and ground state.", "Without a U, the gap in r²SCAN of a compound with moments on an open d shell can be several times too narrow."]}, "run_times": {"this_calculation": ["r²SCAN single point with force-theorem magnetic anisotropy, stopped by an error (24 atoms, 64 k-points, spin-polarised): 49 s on 16 vCPUs (Intel Xeon).", "r²SCAN single point (24 atoms, 64 k-points, spin-polarised): 30 s on 16 vCPUs (Intel Xeon).", "pymatgen, Ewald sums of magnetic dipoles: 1 s on 4 vCPUs (AMD EPYC).", "Together these used 21 vCPU-minutes."]}}